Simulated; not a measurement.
{"formula": "ZrNi3", "space_group": "R-3m", "property": "Bader charges", "method": {"name": "r²SCAN, with Bader's analysis of the density", "program": "our DFT code", "known_error": "In our tests on over 100 crystals, our DFT code's and VASP's mean charges of an element differed by 0.01 e in the median, and by about 0.3 e at most, in perchlorates, where our DFT code's match a calculation with all the electrons."}, "notes": ["A Bader charge is not an oxidation state: in a salt it's usually smaller, and in an alloy it also counts how the atoms share the space.", "Our own script averages the atoms' charges, and gives any maximum of the density on a bond between two like atoms of a non-metal or metalloid to those atoms.", "Electrons between the atoms, as in an electride, count as an atom's unless the density has a maximum there."], "structure": {"cell": {"a": 5.267, "c": 19.2}, "sites": [["Zr", "3a", 0, 0, 0], ["Zr", "6c", 0, 0, 0.2183], ["Ni", "9e", 0.5, 0, 0], ["Ni", "18h", 0.1541, 0.8459, 0.5568]], "relaxed_in": "r²SCAN", "starting_structure": "a calculated one from the Alexandria database"}, "values": {"mean_charges_e": {"Zr": 1.61, "Ni": -0.54}, "mean_basin_volumes_Å3": {"Zr": 12.2, "Ni": 13.0}}, "ground_state": {"method": "r²SCAN", "program": "our DFT code", "energy_above_hull_meV_per_atom": 0, "magnetic_order": "none"}, "run_times": {"this_property": ["Our DFT code, r²SCAN single point with Bader charges (12 atoms, 675 k-points): 70 s on 4 vCPUs (Intel Xeon)."]}}